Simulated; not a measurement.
{"formula": "TlPbVO5", "space_group": "C2/c", "property": "effective masses", "method": {"name": "r²SCAN without spin–orbit coupling or phonons, as the bare bands' conductivity masses, averaged over each edge's carriers at 300 K", "program": "The DFT code and BoltzTraP2 26.3.1", "known_error": "In our tests against HSE06 with spin–orbit coupling, r²SCAN's mean masses were 8% off for the electrons of 12 semiconductors and 13% off for the holes of nine, which were mostly too light."}, "notes": ["A carrier's mass is the harmonic mean over directions.", "The distance to the next band is the least at one k-point, among the states within 0.1 eV of the edge.", "Spin–orbit coupling on its heavy atoms can change the masses markedly.", "Coordinates of k are in the reciprocal axes of the conventional cell.", "The remaining notes are on the crystal's structure and ground state.", "In our tests on thirteen oxides of pentavalent V, the gap in r²SCAN was from 13% narrower than the measured one to 30% wider, and more often wider."], "structure": {"cell": {"a": 7.191, "b": 9.999, "c": 7.254, "beta": 112.95}, "sites": [["Tl", "4a", 0, 0, 0], ["Pb", "4e", 0, 0.3241, 0.25], ["V", "4e", 0, 0.6797, 0.25], ["O", "4e", 0, 0.0956, 0.25], ["O", "8f", 0.1171, 0.2215, 0.6288], ["O", "8f", 0.1669, 0.4213, 0.9246]], "relaxed_in": "r²SCAN", "starting_structure": "a calculated one from the Alexandria database"}, "values": {"electron_mass_mₑ": 0.94, "electron_masses_by_direction_mₑ": {"at 6° from c": 0.5, "along b": 1.5, "at 6° from the normal to the bc plane": 2.0}, "electron_density_of_states_mass_mₑ": 1.1, "effective_density_of_conduction_states_at_300_K_per_cm3": 3.1e+19, "conduction_bottom_at": "zone-boundary point k = (0, 1, 0)", "distance_to_the_next_conduction_band_eV": 1.52, "hole_mass_mₑ": 2.0, "hole_masses_by_direction_mₑ": {"at 15° from the normal to the ab plane": 1.1, "at 15° from a": 1.9, "along b": 20}, "hole_density_of_states_mass_mₑ": 4.4, "effective_density_of_valence_states_at_300_K_per_cm3": 2.3e+20, "valence_top_at": "near k = (0.47, 0.04, −0.54)", "distance_to_the_next_valence_band_eV": 0.16}, "ground_state": {"method": "r²SCAN", "program": "dft", "energy_above_hull_meV_per_atom": 0, "magnetic_order": "none"}, "run_times": {"this_property": ["r²SCAN single point with band energies, 5 runs (16 atoms, 45 k-points): from 5 s (bands at 75 k-points) to 35 s (bands at 320 k-points) on 16 vCPUs, summing to 1.7 min.", "r²SCAN single point with band energies (16 atoms, 45 k-points, bands at 1 k-point): 10 s on 4 vCPUs (Intel Xeon).", "BoltzTraP2, band interpolation and Boltzmann transport (16 atoms, 4 bands, 582 irreducible k-points): 6 s on 4 vCPUs (Intel Xeon).", "Together these used 29 vCPU-minutes."]}}